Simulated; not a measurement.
{"formula": "SrCo2V2O8", "space_group": "I4_1cd", "property": "band gap and magnetic moments under pressure", "method": {"name": "r²SCAN+U (U = 2.3 eV on Co and 1 eV on V), from cells of slightly less and more volume with the shape and atoms relaxed, at 0 K", "program": "dft", "known_error": "In our tests of r²SCAN on nine mostly stiff crystals without moments, the gap's dE/d ln V was on average 1.0 eV from the measured one and its dE/dP 7 meV per GPa, though a soft crystal's error per GPa can be many times that, and those tests say nothing of a magnet's slopes."}, "notes": ["The remaining notes are on the crystal's structure and ground state.", "In our tests on oxides, the gap in r²SCAN with a U missed measured ones by 0.5 eV on average, and was about as often too wide as too narrow.", "r²SCAN+U can choose the wrong magnetic order, or give one to a crystal that really has none."], "values": {"gap_slope_with_pressure_meV_per_GPa": -23.4, "gap_slope_with_log_volume_eV": 2.2, "least_direct_gap_slope_with_log_volume_eV": 2.2, "log_moment_slope_with_log_volume": 0.08, "hydrostatic_bulk_modulus_GPa": 94.0}, "structure": {"cell": {"a": 12.256, "c": 8.457}, "sites": [["Sr", "8a", 0, 0, 0], ["Co", "16b", 0.1666, 0.1702, 0.2883], ["V", "16b", 0.0796, 0.2616, 0.9178], ["O", "16b", 0.0007, 0.173, 0.3197], ["O", "16b", 0.0035, 0.3554, 0.5076], ["O", "16b", 0.1559, 0.1831, 0.048], ["O", "16b", 0.1594, 0.332, 0.782]], "relaxed_in": "r²SCAN+U (U = 2.3 eV on Co and 1 eV on V)", "starting_structure": "a calculated one from the Materials Project"}, "ground_state": {"method": "r²SCAN+U", "program": "dft", "energy_above_hull_meV_per_atom": 0, "band_gap_eV": 2.82, "magnetic_order": "antiferromagnetic"}, "notes_on_the_results": {"notes": ["With 2% less and more volume (steps of 0.02 in ln V), and the shape and atoms relaxed, in the same magnetic order, the pressure changes by +1.95 and −1.81 GPa, which is a bulk modulus of 94.0 GPa. Each 1% of volume changes a by 0.31% and c by 0.37%.", "The r²SCAN+U gap changes by −44 meV when squeezed and by +44 meV when stretched, so dE/d ln V is 2.20 eV and dE/dP is −23.4 meV per GPa.", "The gap stays direct, so the least direct gap has nearly the same slope.", "The integral of the spin density's size, which is 0.45 μB per atom, changes by −0.16% when squeezed and by +0.15% when stretched, so d ln m/d ln V is 0.08."]}, "run_times": {"this_property": ["r²SCAN+U relaxation in a fixed cell, 5 runs (52 atoms, 81 k-points, spin-polarised): from 2.8 min (2 steps) to 5.9 min (4 steps) on 16 vCPUs (AMD EPYC), summing to 23 min.", "r²SCAN+U single point with band energies, 3 runs (52 atoms, 81 k-points, bands at 12 k-points, spin-polarised): 89 s to 2.0 min each on 16 vCPUs (AMD EPYC), summing to 5.2 min.", "Together these used 7.6 vCPU-hours."]}}